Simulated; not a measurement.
{"formula": "C7H6FNS", "space_group": "P-1", "property": "band gap", "method": {"name": "HSE06, without phonons or spin–orbit coupling, but for the values that name the coupling", "program": "dft", "known_error": ""}, "notes": ["HSE06's band edges were sought on its k-mesh, at points where the ground state's bands lie at or near their edges, and where its own levels pointed to a narrower gap. So a place that symmetry doesn't fix is usually taken from those bands, and is only rough.", "Coordinates of k are in the reciprocal axes of the conventional cell."], "structure": {"cell": {"a": 3.832, "b": 10.817, "c": 15.825, "alpha": 94.52, "beta": 96.68, "gamma": 89.35}, "sites": [["C", "2i", 0.0159, 0.1865, 0.2841], ["C", "2i", 0.0388, 0.9502, 0.8457], ["C", "2i", 0.0537, 0.7841, 0.6265], ["C", "2i", 0.093, 0.926, 0.7608], ["C", "2i", 0.1291, 0.1385, 0.1154], ["C", "2i", 0.1836, 0.2733, 0.2419], ["C", "2i", 0.2428, 0.2502, 0.1575], ["C", "2i", 0.2487, 0.452, 0.8493], ["C", "2i", 0.3127, 0.425, 0.7653], ["C", "2i", 0.3531, 0.3672, 0.9083], ["C", "2i", 0.4237, 0.7697, 0.1974], ["C", "2i", 0.4495, 0.7172, 0.3481], ["C", "2i", 0.4756, 0.3134, 0.7408], ["C", "2i", 0.4802, 0.7431, 0.113], ["H", "2i", 0.1257, 0.9671, 0.6074], ["H", "2i", 0.1278, 0.0355, 0.8817], ["H", "2i", 0.1143, 0.5361, 0.8691], ["H", "2i", 0.193, 0.8616, 0.522], ["H", "2i", 0.2324, 0.9944, 0.731], ["H", "2i", 0.2234, 0.4901, 0.7183], ["H", "2i", 0.2727, 0.3592, 0.2771], ["H", "2i", 0.2945, 0.855, 0.2168], ["H", "2i", 0.38, 0.3156, 0.125], ["H", "2i", 0.3594, 0.6401, 0.4568], ["H", "2i", 0.3968, 0.8057, 0.0644], ["H", "2i", 0.4336, 0.5339, 0.3733], ["N", "2i", 0.1266, 0.8777, 0.5827], ["N", "2i", 0.4198, 0.6238, 0.3958], ["S", "2i", 0.0499, 0.637, 0.5826], ["S", "2i", 0.403, 0.865, 0.387], ["F", "2i", 0.1886, 0.1147, 0.0333], ["F", "2i", 0.2859, 0.3925, 0.9895]], "relaxed_in": "r²SCAN+rVV10", "starting_structure": "a measured one from the Crystallography Open Database"}, "values": {"band_gap_eV": 2.89, "gap_type": "indirect", "valence_top_at": "zone-boundary point k = (0, 0, 0.5)", "conduction_bottom_at": "near k = (0.46, 0.21, −0.27)", "least_direct_gap_eV": 3.2, "least_direct_gap_at": "Γ", "band_gap_with_spin_orbit_eV": 2.89}, "ground_state": {"method": "r²SCAN+rVV10", "program": "dft", "energy_above_hull_meV_per_atom": 233, "band_gap_eV": 2.19, "magnetic_order": "none"}, "notes_on_the_results": {"notes": ["Spin–orbit coupling doesn't change the gap in r²SCAN on this structure, and so is taken not to change HSE06's.", "The remaining notes are on the crystal's structure and ground state.", "Its volume ends 8% smaller than in the measured structure from which it began. The calculation leaves out thermal and zero-point expansion."]}, "run_times": {"this_property": ["HSE06 single point with band energies (64 atoms, 12 k-points, bands at 6 k-points): 41 s on 32 vCPUs (Intel Xeon).", "r²SCAN single point, 2 runs (64 atoms): 12 s (20 k-points) and 43 s (64 k-points) on 16 vCPUs (Intel Xeon).", "r²SCAN single point with band energies, 2 runs (64 atoms, 20 k-points): 28 s (bands at 44 k-points) and 47 s (bands at 71 k-points) on 16 vCPUs (Intel Xeon).", "r²SCAN+SOC single point with band energies (64 atoms, 20 k-points, with a search for the band edges over many further k-points): 51 s on 16 vCPUs (Intel Xeon).", "Together these used 70 vCPU-minutes.", "Of these, the runs added for a study of the band edges with spin–orbit coupling (methods run: r²SCAN, r²SCAN+SOC) used 48 vCPU-minutes.", "A calculation may also rest on runs that weren't added for it."]}}